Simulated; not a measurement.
{"formula": "Rb2PbF6", "space_group": "P-3m1", "property": "electric field gradients and quadrupole couplings", "method": {"name": "r²SCAN", "program": "dft", "known_error": "In our tests on 74 crystals, 83 quadrupole couplings of various elements lay typically 10% from the measured ones, and within 25% four times in five, though small ones can be far off."}, "notes": ["The gradients are for atoms at rest. Vzz is the tensor's principal value of largest size. A coupling is the size of eQVzz/h, for the isotope's tabulated quadrupole moment Q (Stone, IAEA, INDC(NDS)-0833, 2021).", "Spin–orbit coupling is left out, which can move the gradients at and beside Pb. In our tests it moved some heavy elements' by next to nothing, and Bi's in Bi₂Se₃ by over half.", "We haven't compared a gradient at Pb with measurement, so the known error doesn't cover it.", "The remaining notes are on the crystal's structure and ground state.", "The gap of a halide in r²SCAN is typically 25 to 35% too narrow, by our tests."], "caution": "The crystal's structure or ground state is in some doubt; see the notes after the results.", "structure": {"cell": {"a": 6.173, "c": 4.767}, "sites": [["Rb", "2d", "1/3", "2/3", 0.2922], ["Pb", "1a", 0, 0, 0], ["F", "6i", 0.1641, 0.8359, 0.7667]], "relaxed_in": "r²SCAN", "starting_structure": "a calculated one, made by putting other elements into a structure from the Materials Project or the Crystallography Open Database and relaxing it with the learned potential PET-OMat"}, "values": {"sites": {"Rb": {"Vzz_1e21_V_per_m2": -1.73, "asymmetry": 0.0, "Vzz_axis": "along c", "isotope": "87Rb", "quadrupole_coupling_size_MHz": 5.58, "highest_NQR_line_MHz": 2.79}, "Pb": {"Vzz_1e21_V_per_m2": 9.97, "asymmetry": 0.0}, "F": {"Vzz_1e21_V_per_m2": 13.1, "asymmetry": 0.06}}}, "ground_state": {"method": "r²SCAN", "program": "dft", "energy_above_hull_meV_per_atom": 0, "magnetic_order": "none"}, "notes_on_the_results": {"notes": ["The remaining notes are on the crystal's structure and ground state.", "Learned potentials relaxed some other structures of this formula and put them higher, and DFT didn't calculate them, so one may still be lower."]}, "run_times": {"this_property": ["r²SCAN single point with electric field gradients (9 atoms, 252 k-points): 4 s on 4 vCPUs (AMD EPYC)."]}}